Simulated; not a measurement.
{"formula": "Hf2WAl", "space_group": "P4/mmm", "property": "orbital make-up of the electronic states", "method": {"name": "r²SCAN, with Löwdin's projections of the states", "program": "our DFT code", "known_error": "In our tests on 61 crystals, our DFT code and VASP agreed within 0.05 eV on a centre and 1 point on a share nine times in ten, but another choice of orbitals often changes a share by 10 to 60% of itself, and typically moves a centre by 0.1 eV, or by 0.3 for an early metal's d and 0.7 for a metal's p."}, "notes": ["Our DFT code projects the states on free atoms' orbitals, made orthogonal by Löwdin's method, and our own script averages over energy, so counts and shares are approximate.", "A shell's centre is the mean energy of the middle 80% of its filled states, over all its element's atoms, and its marks are the means around their 10% and 90% points. Its count includes its share of the bonds, so a formally empty shell has one too.", "Energies are from the Fermi level, and states are counted down to −17 eV. A shell may have gaps between its marks, so its centre is a mean and needn't be a level. Weight in a distant band can pull a mark far out, and the centre too.", "Densities of states are of both spins, and are converged to about 5%, except beside narrow peaks and in dips. Those at the Fermi level are averaged over about 0.1 eV, so beside a steep edge they take in its tail.", "The rest of the states lies in shells that aren't named, such as most elements' outer s, or in no orbital, as between the atoms. Most metals' empty p shells aren't projected on, so their neighbours' counts and shares take in part of that weight.", "These states are calculated without spin–orbit coupling, which would split Hf 5d and W 5d."], "structure": {"cell": {"a": 3.411, "c": 6.408}, "sites": [["Hf", "2g", 0, 0, 0.2393], ["W", "1c", 0.5, 0.5, 0], ["Al", "1d", 0.5, 0.5, 0.5]], "relaxed_in": "r²SCAN", "starting_structure": "a calculated one from the Alexandria database"}, "values": {"filled_shells": {"Hf 5d": {"electrons_per_atom": 3.1, "centre_eV": -2.0, "lower_mark_eV": -4.5, "upper_mark_eV": -0.5}, "W 5d": {"electrons_per_atom": 5.1, "centre_eV": -1.64, "lower_mark_eV": -3.5, "upper_mark_eV": -0.5}, "Al 3p": {"electrons_per_atom": 2.4, "centre_eV": -2.55, "lower_mark_eV": -5.8, "upper_mark_eV": -0.5}}, "states_at_the_fermi_level_per_eV_per_atom": 0.47, "mean_states_per_eV_per_atom_in_ranges_from_the_fermi_level": {"−1.5 to 0 eV": 1.12, "−0.3 to 0 eV": 0.56, "0 to 0.3 eV": 0.44, "0 to 1.5 eV": 0.43}, "shares_at_the_fermi_level_percent": {"Hf 5d": 43, "W 5d": 35, "Al 3p": 14, "the rest": 8}, "states_at_the_fermi_level_per_eV_per_atom_of_its_element": {"Hf 5d": 0.4, "W 5d": 0.65, "Al 3p": 0.27}}, "ground_state": {"method": "r²SCAN", "program": "our DFT code", "energy_above_hull_meV_per_atom": 90, "magnetic_order": "none"}, "notes_on_the_results": {"notes": ["Within 1.5 eV of the Fermi level the density of states, per eV and atom and averaged over about 0.1 eV, is highest (1.66) at −1.25 eV. It stays above half of that from −1.48 to −0.43 eV. Within 1.5 eV of the Fermi level it is lowest (0.32) at +0.70 eV."]}, "run_times": {"this_property": ["Our DFT code, r²SCAN single point with density of states (4 atoms, 600 k-points, 3,610-point k-mesh for the density of states): 41 s on 4 vCPUs (Intel Xeon)."]}}